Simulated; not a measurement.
{"formula": "SrBi(CO3)2", "space_group": "C2/c", "property": "Bader charges", "method": {"name": "r²SCAN, with Bader's analysis of the density", "program": "our DFT code", "known_error": "In our tests on over 100 crystals, our DFT code's and VASP's mean charges of an element differed by 0.01 e in the median, and by about 0.3 e at most, in perchlorates, where our DFT code's match a calculation with all the electrons."}, "notes": ["A Bader charge is not an oxidation state: in a salt it's usually smaller, and in an alloy it also counts how the atoms share the space.", "Our own script averages the atoms' charges, and gives any maximum of the density on a bond between two like atoms of a non-metal or metalloid to those atoms.", "Electrons between the atoms, as in an electride, count as an atom's unless the density has a maximum there.", "The values leave out spin–orbit coupling."], "caution": "The crystal's structure or ground state is in some doubt; see the notes after the results.", "structure": {"cell": {"a": 9.516, "b": 8.844, "c": 6.722, "beta": 107.8}, "sites": [["Sr", "4e", 0, 0.0764, 0.25], ["Bi", "4e", 0, 0.5336, 0.25], ["C", "8f", 0.2247, 0.1264, 0.6613], ["O", "8f", 0.1028, 0.1926, 0.6406], ["O", "8f", 0.1477, 0.3138, 0.2567], ["O", "8f", 0.221, -0.0127, 0.5952]], "relaxed_in": "r²SCAN", "starting_structure": "a calculated one from the Alexandria database"}, "values": {"mean_charges_e": {"Sr": 1.68, "Bi": 1.43, "C": 2.33, "O": -1.29}, "mean_basin_volumes_Å3": {"Sr": 15.9, "Bi": 24.1, "C": 3.0, "O": 14.7}}, "ground_state": {"method": "r²SCAN", "program": "our DFT code", "energy_above_hull_meV_per_atom": 87, "magnetic_order": "none"}, "notes_on_the_results": {"notes": ["The remaining notes are on the crystal's structure and ground state.", "The ground state's bands, in r²SCAN, touch or overlap only slightly, and that functional can close a real gap."]}, "run_times": {"this_property": ["Our DFT code, r²SCAN single point with Bader charges (20 atoms, 360 k-points): 19 s on 16 vCPUs (AMD EPYC)."]}}